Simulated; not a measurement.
{"formula": "InMo4O6", "space_group": "P4/mbm", "property": "phonon-limited electrical resistivity", "method": {"name": "An attempt at harmonic phonons and their coupling to the electrons by linear response in r²SCAN, without spin–orbit coupling", "program": "dft", "known_error": "In our tests, several metals that have been made had an imaginary phonon in PBEsol, and of the 48 that didn't, three had one in r²SCAN."}, "values": {"resistivity_300K_microohm_cm": null}, "structure": {"cell": {"a": 9.704, "c": 2.853}, "sites": [["In", "2a", 0, 0, 0], ["Mo", "4g", 0.1009, 0.6009, 0], ["Mo", "4h", 0.3592, 0.8592, 0.5], ["O", "4h", 0.2068, 0.7068, 0.5], ["O", "8i", 0.0454, 0.2436, 0]], "relaxed_in": "r²SCAN", "starting_structure": "a calculated one from the Open Quantum Materials Database"}, "ground_state": {"method": "r²SCAN", "program": "dft", "energy_above_hull_meV_per_atom": 0, "magnetic_order": "none"}, "notes_on_the_results": {"notes": ["No value is given. In r²SCAN it has an imaginary harmonic phonon, of 19.1i meV at q = (0.5, 0.5, 0.25) in the reciprocal axes of the cell that is given. The crystal may distort, or be held by its atoms' own motion, or the functional may be wrong. Over the four modes of that frequency, O has 59% of the atoms' mean square displacement and Mo 41%. That displacement is 60% in the plane of a and b and 40% along c. Of the mean square motion between O and its nearest neighbours (Mo), 14% is along the bonds and the rest across them."]}, "run_times": {"this_property": ["r²SCAN single point (22 atoms, 32 k-points): 9 s on 4 vCPUs (Intel Xeon).", "r²SCAN single point (22 atoms, 324 k-points): 12 s on 16 vCPUs (AMD EPYC).", "r²SCAN relaxation (22 atoms, 144 k-points, 4 steps): 8 s on 16 vCPUs (AMD EPYC).", "r²SCAN DFPT electron–phonon coupling with its ground state, Boltzmann resistivity and Eliashberg equations, stopped early after an imaginary phonon (22 atoms, 108 k-points, 4-point q-mesh): 3.2 min on 60 vCPUs (Intel Xeon).", "Together these used 3.3 vCPU-hours."]}}